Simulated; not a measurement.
{"fragment": "MoO(NH)Cl4", "formula": "MoHNOCl4", "face": "β-Mo₂N(001)", "about": "Part of a network of reactions for the thermal atomic layer deposition of Mo2N on itself. The slab was cut from the crystal at rev-vdW-DF2's lattice (a = 4.244, c = 7.987 Å), and is 10.3 Å thick, with its lowest 67% of atoms held and Mo and N outermost. In rev-vdW-DF2 it had the lowest surface energy of 12 endings with the film's own formula, of 8 low-index faces that aren't polar, each in its smallest cell. In rev-vdW-DF2's tests of this slab with Cl, CO and an adatom, a finer k-mesh than the energies' moved an energy of adsorption by up to 0.03 eV (1.3%), a wider cell (where the site was the same) by 0.01 eV (0.4%), and more held layers by 0.01 eV (0.6%), where the percentages are of those energies' mean size. In rev-vdW-DF2 3.5% of the bulk crystal's phonon modes are imaginary, down to 125i cm⁻¹, so it may distort, though this slab didn't. By that functional's static energies this ending would take up more N wherever the film is stable, so a lone fragment here binds to a face that would probably be partly covered. Vibrations are taken on a rigid slab, so by the reduced mass the stretch of a bond to one of its N, other than H's, can be a quarter or more too low. The film is taken to be this form of the crystal, though it may grow in another, or be amorphous.", "method": "Plane-wave PAW DFT. rev-vdW-DF2 made the structures and vibrations, from starts that learned potentials proposed, and r²SCAN+rVV10, optB88-vdW and RPBE are single points on those structures. optB88-vdW is close kin to rev-vdW-DF2, so their agreement shows little, and RPBE has no dispersion, so it binds large fragments too weakly. A star marks what is adsorbed. Each fragment is alone in its cell on a clean face, where a film that grows is crowded and rough. Energies are electronic, with no zero-point energy unless they say so. The slab is Mo72N36, with its lowest 72 atoms held, in a cell of 1.08 nm² by 27.5 Å, with a dipole correction. Its k-mesh is 2×2 shifted for structures and 3×3 shifted for energies, which are extrapolated from a Gaussian smearing of 0.2 eV. Each energy had a search for lower electronic states. rev-vdW-DF2's also tested for a magnet, and the other methods have spin only where it found one. Free molecules and solids were relaxed in rev-vdW-DF2 too, in cells and meshes of their own, and each method has one cutoff for them and the slab. Atoms count as bonded within 1.22 times the sum of their covalent radii plus 0.1 Å, and hollows of different stacking aren't told apart. Wavenumbers are with the slab held still, so by the reduced mass the stretch of a bond to one of its atoms is too low, by up to about half where that atom is much the lighter.", "search": "The learned potential PET-MAD relaxed 112 starts, which were made by docking it at random sites. It then tried 96 changes to the lowest. Another learned potential relaxed 144 more starts. DFT relaxed 2 of the proposed structures.", "known_errors": ["Against 9 binding energies of H, O and small molecules on Ru, Rh and Ir, derived from measurements, the mean absolute error was 0.33 eV (29% of the mean size) in rev-vdW-DF2, 0.49 (43%) in r²SCAN+rVV10, 0.33 (29%) in optB88-vdW and 0.29 (25%) in RPBE. In rev-vdW-DF2, all of them were too strong. RPBE's error is mostly that of NH₃ and two alkanes, which it binds too weakly or not at all. In rev-vdW-DF2, 7 differences between them of over 0.2 eV (0.61 on average) were 25% off, and 100% had the right sign. So rev-vdW-DF2 missed our pass mark (0.2 eV and 25%, with differences under 50% off and 85% right in sign). Trends between faces are barely tested. No measured case had a halogen, a precursor or a large ligand, or was on Mo or a compound.", "In all 26 whole reactions that were checked against tabulated enthalpies (of metal halides, carbonyls and RuO₄), all four methods put the way from the gaseous precursor to the film too far uphill, by a mean 1.6 to 1.9 eV a molecule (47% to 57% of the mean size). Their spread doesn't show this error, and how it's shared among the steps is unknown.", "A random 75 early fragments were searched again, about three times as hard and from another seed. In rev-vdW-DF2 that found a state over 0.1 eV lower (3% of a mean formation energy) in 6 of them, by at most 0.8 eV. The larger ones among them had had about 50 to 65 starts on PET-MAD, where later ones have 112."], "first_starts_that_became_something_else_on_PET-MAD": {"MoO(NH)Cl2* + 2 Cl*": 35, "MoO(NH)Cl* + 3 Cl*": 33, "MoO(NH)Cl3* + Cl*": 31, "MoOCl3* + NH* + Cl*": 1, "others": 2}, "formation_energy_eV": {"reaction": "Mo(solid) + 4 HCl(g) + NH3(g) + H2O(g) → MoO(NH)Cl4* + 4 H2(g)", "rev-vdW-DF2": -5.69, "r²SCAN+rVV10": -6.28, "optB88-vdW": -6.19, "RPBE": -2.73, "range": "3.55 eV, 68% of their mean size (0.59 eV without RPBE)", "signs": "agree"}, "in_rev-vdW-DF2": {"bonded": "Mo to 3 Mo; Cl to 1 Mo (×3); N to 1 Mo; O to 4 Mo", "bonds_to_the_slab_Å": {"Mo1–Mo(s)": [2.73, 2.82, 3.39], "Cl2–Mo(s)": [2.44], "Cl4–Mo(s)": [2.45], "Cl5–Mo(s)": [2.46], "N6–Mo(s)": [1.99], "O8–Mo(s)": [2.05, 2.19, 2.19, 2.24]}, "own_bonds_Å": {"Mo1–Cl2": 2.7, "Mo1–Cl3": 2.35, "Mo1–Cl4": 2.46, "Mo1–Cl5": 2.5, "Mo1–N6": 1.89, "N6–H7": 1.03, "Mo1–O8": 2.17}, "bader_charge_e": -2.38, "bader_charges_e": {"Mo1": 1.61, "Cl2": -0.57, "Cl3": -0.52, "Cl4": -0.54, "Cl5": -0.53, "N6": -1.09, "H7": 0.4, "O8": -1.14}, "work_function_eV": {"clean": 4.15, "with_it": 5.33}, "d_band_centre_of_the_bonded_atoms_when_clean_eV": -0.33, "largest_move_of_a_slab_atom_Å": 0.55, "wavenumbers_cm-1": "61 76 93 103 130 142 150 162 169 209 228 244 258 266 276 339 344 440 516 567 585 690 868 3357", "structure_Å": "Mo1 0.00 0.00 1.92; Cl2 1.98 -1.79 2.32; Cl3 -0.20 0.13 4.25; Cl4 -1.74 -1.74 2.06; Cl5 1.95 1.55 2.18; N6 -1.17 1.49 1.84; H7 -1.57 1.99 2.65; O8 0.92 -0.30 -0.03; Mo(s) 2.00 1.65 -0.28; Mo(s) -0.99 -1.35 -0.23; Mo(s) -1.04 1.63 -0.14; Mo(s) 2.38 -1.74 -0.08; Mo(s) 0.50 0.23 -2.11"}, "run_times": ["a search for a fragment's poses with the learned potential PET-MAD (116 atoms): 1,591 s on 16 vCPUs (Intel Xeon).", "relaxations with a learned potential, and not DFT (116 atoms): 17 s on one shared H100.", "rev-vdW-DF2 relaxation of a slab, 3 runs (108 to 116 atoms): 56 to 744 s each on 16 vCPUs (AMD EPYC, Intel Xeon).", "rev-vdW-DF2 single point on a slab, with a search for lower electronic states, 3 runs (108 to 116 atoms): 31 to 1,487 s each on 16 vCPUs (AMD EPYC, Intel Xeon).", "r²SCAN+rVV10 single point on a slab, with a search for lower electronic states, 2 runs (108 to 116 atoms): 227 to 503 s each on 16 vCPUs (AMD EPYC, Intel Xeon).", "optB88-vdW single point on a slab, with a search for lower electronic states, 2 runs (108 to 116 atoms): 95 to 100 s each on 16 vCPUs (AMD EPYC, Intel Xeon).", "RPBE single point on a slab, with a search for lower electronic states, 2 runs (108 to 116 atoms): 122 to 150 s each on 16 vCPUs (Intel Xeon).", "rev-vdW-DF2 force constants of an adsorbate by finite differences in the DFT code, 2 runs (116 atoms): 464 to 895 s each on 16 vCPUs (AMD EPYC, Intel Xeon)."]}